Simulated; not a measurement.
{"formula": "NbCoRhPt", "space_group": "Pmmm", "property": "relaxed structure and formation energy", "method": {"name": "r²SCAN", "program": "dft", "known_error": "On magnetic metals in our tests, it missed measured formation enthalpies by 0.08 eV per atom and volumes by 2% on average. Its competing phases and elements may have used any of our builds. Put on one zero, their energies agreed within 0.13 meV per atom in nine of ten, but about one magnetic run in fifty ended in another state."}, "notes": ["A learned potential took the relaxation's first steps, and DFT finished it. No distortion of lower symmetry was looked for, except any that an order of spins or orbitals brings, so the crystal may be unstable against one.", "The values with spin–orbit coupling rest on a further run, with no atom moved and the spins started along c. All the others leave it out.", "The hull is built from a list of measured and predicted phases of these elements, in the same method. Most of those were relaxed by a learned potential and then loosely by DFT, which in a few left the potential's cell as it was.", "In our tests the cohesive energies of 22 transition metals missed by 0.4 eV per atom on average, and a compound carries its elements' errors in proportion.", "The states at the Fermi level are averaged over about 0.1 eV.", "Our list of phases has no other structure of this formula, so none was compared.", "r²SCAN puts the magnetic metals Cr, Fe and Co too low in energy beside many of their compounds, so one that has been made can seem unstable, most of all where that element is among its competing phases. In our tests, the formation energies of CoSb, Co₂P, Zr₂Co, HfCo₂, FeGe, FeSi and Cr₃Si lay about 0.1 to 0.2 eV per atom above measured ones, but those of Pt's alloys with Cr or Fe (CrPt₃, FePt, FePt₃ and Fe₃Pt) lay about as far below.", "r²SCAN can give a metal moments that are too large, or that the real one lacks, and can choose the wrong order."], "structure": {"cell": {"a": 3.796, "b": 3.819, "c": 3.921}, "sites": [["Nb", "1a", 0, 0, 0], ["Co", "1d", 0.5, 0, 0.5], ["Rh", "1f", 0.5, 0.5, 0], ["Pt", "1g", 0, 0.5, 0.5]], "relaxed_in": "r²SCAN", "before_relaxation": {"source": "a calculated one from the Alexandria database", "space_group": "Pmmm", "cell": {"a": 3.797, "b": 3.874, "c": 3.926}, "sites": [["Nb", "1a", 0, 0, 0], ["Co", "1d", 0.5, 0, 0.5], ["Rh", "1f", 0.5, 0.5, 0], ["Pt", "1g", 0, 0.5, 0.5]]}}, "values": {"formation_energy_eV_per_atom": -0.493, "energy_above_hull_meV_per_atom": 12, "cohesive_energy_eV_per_atom": 6.06, "band_gap_eV": 0.0, "states_at_fermi_level_per_eV_per_atom": 0.31, "unenhanced_sommerfeld_coefficient_mJ_per_K2_per_mol_of_atoms": 0.72, "density_g_per_cm3": 13.14, "volume_Å3_per_atom": 14.21, "magnetic_order": "antiferromagnetic", "kind_of_order_is_decided_in_this_method": true, "net_moment_μB_per_formula_unit": 0.0, "formation_energy_with_spin_orbit_eV_per_atom": -0.49, "band_gap_with_spin_orbit_eV": 0.0, "states_at_fermi_level_with_spin_orbit_per_eV_per_atom": 0.31, "dimensions_of_bonding": 3, "is_polar": false, "nearest_neighbours_Å": {"Co–Pt": 2.69, "Nb–Rh": 2.69}, "neighbours": {"Nb": "4 Rh at 2.69 Å, 4 Co at 2.73 Å and 4 Pt at 2.74 Å [cuboctahedron]", "Co": "4 Pt at 2.69 Å, 4 Nb at 2.73 Å and 4 Rh at 2.74 Å [cuboctahedron]", "Rh": "4 Nb at 2.69 Å, 4 Pt at 2.73 Å and 4 Co at 2.74 Å [cuboctahedron]", "Pt": "4 Co at 2.69 Å, 4 Rh at 2.73 Å and 4 Nb at 2.74 Å [cuboctahedron]"}, "shortest_distances_of_other_pairs_Å": {"Nb–Nb": 3.8, "Co–Co": 3.8, "Rh–Rh": 3.8, "Pt–Pt": 3.8}, "lowest_mixture_of_other_formulas": [{"formula": "NbRh3", "space_group": "P6_3/mmc", "share_of_atoms": 0.333, "formation_energy_eV_per_atom": -0.582, "structure_is_from": "the Materials Project"}, {"formula": "NbPt2", "space_group": "Immm", "share_of_atoms": 0.25, "formation_energy_eV_per_atom": -0.77, "structure_is_from": "the Materials Project"}, {"formula": "Co", "share_of_atoms": 0.25}, {"formula": "NbPt", "space_group": "P4/mmm", "share_of_atoms": 0.167, "formation_energy_eV_per_atom": -0.71, "structure_is_by_analogy": true}], "energy_above_that_mixture_meV_per_atom": 12}, "notes_on_the_results": {"notes": ["The formation energy is relative to bcc Nb, ferromagnetic fcc Co (lower in r²SCAN than its usual form), fcc Rh and fcc Pt."]}, "run_times": {"relaxation_and_ground_state": ["The learned potential PET-OMat, first guess at the structure, which DFT may not use (4 atoms): 10 s on 4 vCPUs (AMD EPYC).", "r²SCAN single point, 2 runs (4 atoms, spin-polarised): 11 s (150 k-points) and 35 s (700 k-points, light settings) on 4 vCPUs (AMD EPYC).", "r²SCAN relaxation, 4 runs (spin-polarised): from 9 s (4 atoms, 640 k-points, 5 steps) to 27 s (4 atoms, 3,718 k-points, 5 steps) on 16 vCPUs (AMD EPYC), summing to 70 s.", "r²SCAN single point, 13 runs (light settings): from 8 s (4 atoms, 700 k-points) to 31 s (8 atoms, 384 k-points, spin-polarised) on 4 vCPUs (AMD EPYC), summing to 3.4 min.", "r²SCAN single point (8 atoms, 800 k-points, spin-polarised): 15 s on 16 vCPUs (AMD EPYC).", "r²SCAN single point with band energies (8 atoms, 800 k-points, bands at 304 k-points, spin-polarised): 21 s on 16 vCPUs (AMD EPYC).", "r²SCAN single point with density of states (8 atoms, 160 k-points, 1,280-point k-mesh for the density of states, spin-polarised): 19 s on 16 vCPUs (AMD EPYC).", "r²SCAN+SOC single point with density of states (8 atoms, 160 k-points, 1,280-point k-mesh for the density of states): 41 s on 16 vCPUs (AMD EPYC).", "Together these used 62 vCPU-minutes."]}}